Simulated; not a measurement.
{"formula": "Sc2Co3Rh", "space_group": "P6_3/mmc", "property": "optical response and colour of a metal", "method": {"name": "r²SCAN", "program": "dft", "known_error": "In our tests on 21 metals, its reflectance near 633 nm missed the measured one by 4 percentage points in the median, but by 19 to 28 in copper, TiN and AuAl₂, and in an earlier test by 38 in VN."}, "notes": ["The spectrum is that of independent particles, without local fields or spin–orbit coupling. The free electrons' damping isn't calculated, but taken as 0.1 eV. The transitions between bands are smeared by 0.1 eV, and their lifetimes, which would smooth peaks and dips, are left out.", "A reflectance is a flat surface's at normal incidence, and the colour is that of its mirror reflection in daylight. They and ε are means over polarisations. The film is free-standing and has that mean ε, and the sunlight is AM1.5G. The sphere is far smaller than the wavelength, and a value for a range is a mean over photon energy. The dip is the lowest clear local minimum from 390 to 750 nm, and its place is only rough.", "These are the figures of the magnetic order that is given, and can change much with that order. The plasma energy and colour can be far off if the moments are false.", "The lowest plasmon is taken as the first energy at which ε₁ rises through zero with an ε₂ under 2, or under 5 if that zero is sharp. The strongest peak of energy loss can lie far higher. Over 8 eV ε₁ often grazes zero, so the plasmon can be many eV wide, and another zero could have counted. Its energy hasn't been tested against measurement.", "The remaining notes are on the crystal's structure and ground state.", "r²SCAN puts the magnetic metals Cr, Fe and Co too low in energy beside many of their compounds, so one that has been made can seem unstable, most of all where that element is among its competing phases.", "r²SCAN can give a metal moments that are too large, or that the real one lacks, and can choose the wrong order."], "values": {"unscreened_plasma_energy_of_free_electrons_eV": 2.64, "polarisation_of_plasmon_and_onset": "none, as they are those of the mean ε", "lowest_plasmon_eV": 10.06, "interband_onset_eV": null, "reflectance_percent": {"450 nm": 61, "550 nm": 56, "633 nm": 55, "650 nm": 55}, "permittivity_at_633_nm": {"ε1": 2.8, "ε2": 24}, "dip_in_reflectance": {"wavelength_nm": 680, "reflectance_percent": 55}, "interband_ε2": {"0.5 eV": 87, "0.75 eV": 54, "1 eV": 37, "1.25 eV": 36, "1.5 eV": 29, "2 eV": 24, "3 eV": 17, "5 eV": 8.9}, "colour_CIELAB": {"L*": 80, "a*": 0, "b*": -4, "C*": 4}, "sunlight_absorbed_by_an_opaque_piece_percent": 40, "daylight_through_a_10_nm_film_percent": 17, "width_of_hyperbolic_range_eV": 0.0, "absorption_of_a_small_sphere_in_water_um2_per_um3": {"400 to 700 nm": 11, "700 to 1350 nm": 4.5}, "mean_interband_ε2_from_800_to_2500_nm": 45}, "structure": {"cell": {"a": 4.81, "c": 8.597}, "sites": [["Sc", "4f", "1/3", "2/3", 0.0723], ["Co", "6h", 0.8293, 0.6586, 0.25], ["Rh", "2a", 0, 0, 0]], "relaxed_in": "r²SCAN", "starting_structure": "a calculated one from the Alexandria database"}, "ground_state": {"method": "r²SCAN", "program": "dft", "energy_above_hull_meV_per_atom": 61, "magnetic_order": "antiferromagnetic"}, "notes_on_the_results": {"notes": ["The mean ε₁ first rises through zero at 0.98 eV, but with an ε₂ of 39 that is too damped to count as a plasmon. The lowest zero that is sharp, or has little loss, is the plasmon at 10.06 eV.", "The mean ε₂ of the transitions between bands is already over 1 at 0.3 eV, the lowest energy that is looked at, so no onset is given. A clear window, in which it stays under 1 just above the plasmon, is looked for only where the plasmon lies under 5 eV.", "At 633 nm, by axis, ε is 7.6 + 23i across c and −6.6 + 27i along c. Depending on the polarisation, it reflects 52% across c and 63% along c, a contrast of 12 points by the unrounded values.", "The absorption of a small sphere of it in water has no strong, clear peak between 0.5 and 5 eV, but rises to 60 μm² per μm³ by 5 eV. The sphere's plasmon needs ε₁ near −3.5 and a small ε₂.", "From 0.84 eV to 1.37 eV, ε₁ is negative for one polarisation and positive for another, and that is the widest of several such stretches. But to count as hyperbolic it has to be larger in size than ε₂ in both, and no such range is 0.05 eV wide. Within that stretch it comes nearest at 1.02 eV, where ε is 5.1 + 39i across c and −4.9 + 35i along c."]}, "run_times": {"this_property": ["r²SCAN single point with independent-particle optics (12 atoms, 600 k-points, 206 bands, k·p interpolation between the k-points, spin-polarised): 90 s on 16 vCPUs (AMD EPYC)."]}}